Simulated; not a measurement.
{"formula": "Al5C3N", "space_group": "P6_3/mmc", "property": "dielectric response", "method": {"name": "r²SCAN perturbation theory, at 0 K", "program": "dft", "known_error": "In our tests against measurements, in r²SCAN, electronic permittivities of main-group and closed-shell compounds were typically 4% too high (65 crystals), and static ones under 20 were 4% off (85, mostly measured at room temperature)."}, "notes": ["The indices and the reflectance, at normal incidence, hold well below the gap and above the vibrations, and the polarisability is by Clausius and Mossotti's relation. A single permittivity is a mean over directions, and the single index and the reflectance follow from the mean electronic permittivity. The principal indices are listed lowest first, and the birefringence is their spread.", "Tensors have x along a and y in the plane of a and b, and a Born tensor is that of the atom at its site's listed position, with a row for each direction of the field. An element's sites are numbered in the structure's order.", "The listed frequencies are harmonic, at Γ and transverse, with each degenerate set given once. Stability away from Γ wasn't calculated.", "The remaining notes are on the crystal's structure and ground state.", "A measured crystal that otherwise matches it is reported with a distortion to a lower symmetry, which the calculated one lacks.", "The gap in r²SCAN is typically 20 to 30% too narrow, by our tests."], "structure": {"cell": {"a": 3.328, "c": 20.804}, "sites": [["Al", "2c", "1/3", "2/3", 0.25], ["Al", "4e", 0, 0, 0.1541], ["Al", "4f", "1/3", "2/3", 0.0479], ["C", "2a", 0, 0, 0], ["C", "4f", "1/3", "2/3", 0.1401], ["N", "2b", 0, 0, 0.25]], "relaxed_in": "r²SCAN", "starting_structure": "a measured one from the Crystallography Open Database"}, "values": {"static_permittivity": 17.4, "electronic_permittivity": 6.51, "ionic_permittivity": 10.9, "refractive_index": 2.55, "principal_refractive_indices": [2.504, 2.504, 2.643], "birefringence": 0.139, "reflectance_below_the_gap": 0.191, "electronic_polarisability_Å3_per_formula_unit": 15.4, "static_permittivity_tensor": [[13.6, 0, 0], [0, 13.6, 0], [0, 0, 24.9]], "electronic_permittivity_tensor": [[6.27, 0, 0], [0, 6.27, 0], [0, 0, 6.99]], "born_charges_e": [{"site": "Al1", "mean": 3.0, "tensor": [[2.34, 0, 0], [0, 2.34, 0], [0, 0, 4.31]]}, {"site": "Al2", "mean": 2.42, "tensor": [[2.41, 0, 0], [0, 2.41, 0], [0, 0, 2.45]]}, {"site": "Al3", "mean": 2.47, "tensor": [[2.51, 0, 0], [0, 2.51, 0], [0, 0, 2.4]]}, {"site": "C1", "mean": -3.56, "tensor": [[-3.89, 0, 0], [0, -3.89, 0], [0, 0, -2.89]]}, {"site": "C2", "mean": -3.03, "tensor": [[-2.85, 0, 0], [0, -2.85, 0], [0, 0, -3.39]]}, {"site": "N", "mean": -3.18, "tensor": [[-2.6, 0, 0], [0, -2.6, 0], [0, 0, -4.33]]}], "infrared_active_frequencies_cm-1": [168, 226, 300, 389, 433, 531, 647, 659, 759, 806], "permittivity_that_each_adds": [0.34, 3.7, 0.01, 0.0, 3.0, 1.84, 0.5, 0.42, 1.04, 0.03], "other_optical_frequencies_cm-1": [91, 112, 165, 166, 204, 228, 279, 288, 304, 317, 355, 408, 433, 508, 520, 619, 647, 758, 758, 760, 786, 848, 859, 860], "highest_polar_longitudinal_frequency_cm-1": 893}, "measured": ["Measured on Al5C3N (P63mc): highest zone-centre phonon 855 cm⁻¹ (powder, Raman backscattering)."], "ground_state": {"method": "r²SCAN", "program": "dft", "energy_above_hull_meV_per_atom": 46, "magnetic_order": "none"}, "notes_on_the_results": {"notes": ["Of the 10.9 that the ions add to the mean permittivity, 3.70 comes from the vibration at 226 cm⁻¹ (kinetic energy 74% Al and 25% C), 3.00 from that at 433 cm⁻¹ (83% C and 17% Al) and 1.84 from that at 531 cm⁻¹ (34% Al, 33% C and 33% N). The lowest vibration that adds 0.1 or more is at 168 cm⁻¹ (78% Al and 15% C), and adds 0.34. The polar vibrations' mean frequency, weighted by what each adds and taken over inverse squares, is 313 cm⁻¹.", "The lowest optical vibration's kinetic energy is 70% Al, 18% C and 12% N, and the highest one's 71% C and 28% Al.", "The structure's symmetry forbids piezoelectricity.", "The remaining notes are on the crystal's structure and ground state.", "The crystal's relaxation began in space group P6_3mc with 18 atoms in the primitive cell, and ended within 0.03 Å of the higher symmetry of space group P6_3/mmc."]}, "run_times": {"this_property": ["r²SCAN DFPT Γ-point phonons, permittivity and Born charges with their ground state (18 atoms, 128 k-points, 128-point k-mesh for the field's response in a reduced basis): 82 s on 16 vCPUs (AMD EPYC)."]}}